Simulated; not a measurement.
{"formula": "Na4Ag2BiAs", "space_group": "Amm2", "property": "effective masses", "method": {"name": "r²SCAN without spin–orbit coupling or phonons, as the bare bands' conductivity masses, averaged over each edge's carriers at 300 K", "program": "The DFT code and BoltzTraP2 26.3.1", "known_error": "Without spin–orbit coupling, masses in compounds of Tl, Pb, Bi, Po or At can be far off, and in our tests on two lead chalcogenides were about four times the measured ones or more."}, "notes": ["A carrier's mass is the harmonic mean over directions.", "The distance to the next band is the least at one k-point, among the states within 0.1 eV of the edge.", "Spin–orbit coupling on its heavy atoms can change the masses markedly.", "Coordinates of k are in the reciprocal axes of the conventional cell.", "The remaining notes are on the crystal's structure and ground state.", "With spin–orbit coupling a gap in r²SCAN is usually too narrow, so it needn't be nearer the real one than the gap without."], "values": {"electron_mass_mₑ": 0.32, "electron_masses_by_direction_mₑ": {"along a": 0.24, "along c": 0.33, "along b": 0.46}, "electron_density_of_states_mass_mₑ": 0.47, "effective_density_of_conduction_states_at_300_K_per_cm3": 8.2e+18, "conduction_bottom_at": "near k = (0, 0.09, 0)", "distance_to_the_next_conduction_band_eV": 0.04, "hole_mass_mₑ": 0.59, "hole_masses_by_direction_mₑ": {"along a": 0.4, "along b": 0.53, "along c": 1.5}, "hole_density_of_states_mass_mₑ": 0.73, "effective_density_of_valence_states_at_300_K_per_cm3": 1.6e+19, "valence_top_at": "zone-boundary point k = (0, 1, 0)", "distance_to_the_next_valence_band_eV": 0.12}, "structure": {"cell": {"a": 5.679, "b": 9.107, "c": 7.757}, "sites": [["Na", "4d", 0, 0.1721, 0], ["Na", "4e", 0.5, 0.1844, 0.2951], ["Ag", "4c", 0.2512, 0, 0.6744], ["Bi", "2a", 0, 0, 0.3662], ["As", "2b", 0.5, 0, 0.9481]], "relaxed_in": "r²SCAN", "starting_structure": "a calculated one from the Open Quantum Materials Database"}, "ground_state": {"method": "r²SCAN", "program": "dft", "energy_above_hull_meV_per_atom": 10, "magnetic_order": "none"}, "notes_on_the_results": {"notes": ["The remaining notes are on the crystal's structure and ground state.", "At its size, the gap in r²SCAN is typically 20 to 40% too narrow, by our tests, and can be under half the real one."]}, "run_times": {"this_property": ["r²SCAN single point with band energies, 2 runs (8 atoms, 120 k-points): 20 s (bands at 1 k-point) and 25 s (bands at 58 k-points) on 4 vCPUs (Intel Xeon).", "r²SCAN single point with band energies, 5 runs (8 atoms, 120 k-points): from 10 s (bands at 320 k-points) to 22 s (bands at 277 k-points) on 16 vCPUs, summing to 73 s.", "BoltzTraP2, band interpolation and Boltzmann transport (8 atoms, 5 bands, 802 irreducible k-points): 28 s on 4 vCPUs (AMD EPYC).", "Together these used 24 vCPU-minutes."]}}